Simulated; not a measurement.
{"formula": "Cu3GaAl2Se6", "space_group": "C2", "property": "surface energy and band edges", "of": {"face": "(0 0 1)", "terminations": ["CuAlSe2, with CuGaSe2 at 1.98 Å, CuAlSe2 at 3.97 Å and CuAlSe2 at 5.94 Å beneath it as cut", "CuGaSe2, with CuAlSe2 at 1.98 Å and CuAlSe2 at 3.96 Å beneath it as cut"]}, "method": {"name": "r²SCAN on a slab, with HSE06 for the band edges that are marked so", "program": "dft", "known_error": "In our tests on ten faces, ionisation energies were on average 0.4 eV off in HSE06 and 0.8 in r²SCAN, and up to 1.1 and 1.7 too low (MgO), and seven faces' affinities 0.3 and 0.4 eV off on average, and up to 0.9 and 1.2; the surface energy is untested."}, "notes": ["The cut breaks 4.6 Cu–Se (2.41 to 2.42 Å), 2.3 Al–Se (2.41 Å) and 2.3 Ga–Se (2.43 Å) bonds per nm², for the two new faces together.", "The slab's two sides differ, so its energy and stress are their means, and any pair of numbers is in the order of the terminations.", "The slab is bare and stoichiometric. A learned potential (PET-OMat) chose its cut and starting positions, from which r²SCAN relaxed it, with its middle held. A reconstruction may have been missed.", "The remaining notes are on the crystal's structure and ground state.", "r²SCAN puts Cu's and Ag's filled d levels too high, so such a compound's gap is typically 0.6 to 1.1 eV too narrow, and can close."], "structure": {"cell": {"a": 7.919, "b": 11.061, "c": 12.521, "beta": 108.43}, "sites": [["Cu", "2a", 0, 0, 0], ["Cu", "2b", 0, 0.2517, 0.5], ["Cu", "4c", 0.1665, 0.5008, 0.3336], ["Cu", "4c", 0.1666, 0.75, 0.8328], ["Ga", "4c", 0.1668, 0.2505, 0.8337], ["Al", "2a", 0, 0.5005, 0], ["Al", "2b", 0, 0.7507, 0.5], ["Al", "4c", 0.1669, 1.0006, 0.3334], ["Se", "4c", 0.0822, 0.6245, 0.1665], ["Se", "4c", 0.0814, 0.8758, 0.6656], ["Se", "4c", 0.0834, 0.3765, 0.6662], ["Se", "4c", 0.0845, 0.1244, 0.1669], ["Se", "4c", 0.25, 0.3762, 0.0013], ["Se", "4c", 0.2495, 0.626, 0.5011]], "relaxed_in": "r²SCAN", "starting_structure": "a guess, made by putting other elements into another crystal's structure, and relaxing or resizing it with learned potentials", "slab": {"atoms": 48, "thickness_A": 23.8, "surface_cell": {"a": 6.8, "b": 6.8, "gamma": 108.8}}}, "values": {"mean_surface_energy_J_per_m2": 0.45, "ionisation_energy_eV": [5.23, 5.15], "electron_affinity_eV": [4.11, 4.03], "ionisation_energy_hse06_eV": [5.86, 5.77], "electron_affinity_hse06_eV": [3.95, 3.85], "mean_tensile_surface_stress_averaged_over_directions_N_per_m": 0.5, "outer_atoms_move_out_from_slab_middle_A": [{"Se": {"least": -0.01, "greatest": 0.39}, "Cu": -0.57, "Al": -0.66}, {"Cu": -0.58, "Se": {"least": 0.01, "greatest": 0.35}, "Ga": -0.6}]}, "ground_state": {"method": "r²SCAN", "program": "dft", "energy_above_hull_meV_per_atom": 1, "magnetic_order": "none"}, "notes_on_the_results": {"notes": ["Another cut of this face gives 0.44 J/m², as the mean of its two sides."]}, "run_times": {"this_property": ["The learned potential PET-OMat, first guess at the structure, which DFT may not use (24 atoms): 9 s on 4 vCPUs (AMD EPYC).", "The learned potential PET-OMat, screening and relaxations of candidate slabs, 5 runs: from 54 s (at most 128 atoms, 1 face) to 8.3 min (at most 128 atoms, 16 faces) on 16 vCPUs, summing to 12 min.", "r²SCAN single point, 23 runs: from 21 s (72 atoms, 2 k-points, cell with vacuum) to 13 min (144 atoms, 24 k-points, cell with vacuum) on 16 vCPUs (AMD EPYC), summing to 48 min.", "r²SCAN single point, 8 runs (24 atoms): from 16 s (4 k-points, cell with vacuum) to 58 s (30 k-points) on 4 vCPUs (AMD EPYC), summing to 5.0 min.", "r²SCAN relaxation in a fixed cell, 12 runs (cell with vacuum): from 21 s (24 atoms, 9 k-points, 5 steps) to 4.5 min (120 atoms, 6 k-points, 5 steps) on 16 vCPUs (AMD EPYC), summing to 26 min.", "r²SCAN single point with band energies, 7 runs: from 18 s (24 atoms, 45 k-points, bands at 1 k-point) to 8.2 min (120 atoms, 6 k-points, bands at 17 k-points, cell with vacuum) on 16 vCPUs (AMD EPYC), summing to 32 min.", "r²SCAN single point with band energies (24 atoms, 12 k-points, bands at 1 k-point): 24 s on 4 vCPUs (AMD EPYC).", "HSE06 single point with band energies (24 atoms, 45 k-points, bands at 1 k-point): 63 s on 32 vCPUs (AMD EPYC).", "HSE06 single point, 6 runs (cell with vacuum): from 28 s (24 atoms, 4 k-points) to 2.2 min (72 atoms, 2 k-points) on 16 vCPUs (AMD EPYC), summing to 9.1 min.", "Together these used 35 vCPU-hours.", "These runs were for 7 cuts of its faces together."]}}